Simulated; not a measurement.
{"step": "CH2CCH2* → CH2CCH* + H*", "face": "Co(0001)", "about": "Part of a network of reactions for the thermal atomic layer deposition of Co on itself. The slab was cut from the crystal at rev-vdW-DF2's lattice (a = 2.478, c = 4.003 Å), and is 6.0 Å thick, with its lowest 50% of atoms held. It's a magnet in rev-vdW-DF2, with up to 1.7 μB on an atom, and the learned potentials that proposed its structures take no spin. In rev-vdW-DF2's tests of this slab with Cl, CO and an adatom, a finer k-mesh than the energies' moved an energy of adsorption by up to 0.02 eV (1.2%), a wider cell (where the site was the same) by 0.01 eV (0.7%), and more held layers by 0.02 eV (0.9%), where the percentages are of those energies' mean size. r²SCAN+rVV10 makes the clean slab a stronger magnet than rev-vdW-DF2 does (1.80 μB an atom against 1.67), and can stand apart on it: counted from CH₄ and H₂, it puts a C atom 0.67 eV higher, against at most 0.13 on the pure metals without spin.", "method": "Plane-wave PAW DFT in our DFT code. rev-vdW-DF2 made the structures and vibrations, from starts that learned potentials proposed, and r²SCAN+rVV10, optB88-vdW and RPBE are single points on those structures. optB88-vdW is close kin to rev-vdW-DF2, so their agreement shows little, and RPBE has no dispersion, so it binds large fragments too weakly. A star marks what is adsorbed. Each fragment is alone in its cell on a clean face, where a film that grows is crowded and rough. Energies are electronic, with no zero-point energy unless they say so. The slab is Co64, with its lowest 32 atoms held, in a cell of 0.85 nm² by 22.5 Å, with a dipole correction. Its k-mesh is 2×2 shifted for structures and 3×3 shifted for energies, which are extrapolated from a Gaussian smearing of 0.2 eV. Each energy had a search for lower electronic states. rev-vdW-DF2's also tested for a magnet, and the other methods have spin only where it found one. Wavenumbers are with the slab held still, so by the reduced mass the stretch of a bond to one of its atoms is too low, by up to about half where that atom is much the lighter. Reactants and products are each at their lowest found, and apart, from runs that aren't among those timed here. Free molecules and solids were relaxed in rev-vdW-DF2 too, in cells and meshes of their own, and each method has one cutoff for them and the slab. Atoms count as bonded within 1.22 times the sum of their covalent radii plus 0.1 Å, and hollows of different stacking aren't told apart.", "search": "The learned potential PET-MAD began 18 scans and 40 guesses with the bonds half made, and refined the lowest, which it also tried at 24 other places. Another learned potential climbed from 32 copies of the lowest tops. DFT tried 3 of the lowest paths, and a lower one may exist. Moves between sites and conformers are taken to be faster than the step. One calculator jumped between all these structures, which is the likely cause of any warning on its trajectory's energy.", "known_errors": ["Against 15 barriers of small molecules on Ru, Rh, Ir and NiAl, derived from measurements (three are those of functionals that match molecular beams, one of them RPBE), the mean absolute error was 0.41 eV (46% of the mean size) in rev-vdW-DF2, 0.50 (55%) in r²SCAN+rVV10, 0.35 (39%) in optB88-vdW and 0.16 (18%) in RPBE. On average rev-vdW-DF2 put the 7 from the gas 0.56 eV (77%) too low, the 5 splittings on the surface 0.29 eV (31%) too low and the 3 recombinations 0.28 eV (22%) too high. In rev-vdW-DF2, 29 differences between them of over 0.2 eV (0.87 on average) were 58% off, and 86% had the right sign. So rev-vdW-DF2 missed our pass mark (0.2 eV and 25%, with differences under 50% off and 85% right in sign). RPBE met it. Trends between faces are barely tested. No measured case had a halogen, a precursor or a large ligand, or was on Mo or a silicide.", "A random 162 steps were searched again on PET-MAD alone, about three times as hard and from another seed. In rev-vdW-DF2 its top was over 0.1 eV lower (about 14% of a typical barrier) in 24, and that much higher in 11. Only 10 of the lower ones were converged saddles that lead to the products, and those were at most 0.5 eV lower.", "As a test of the program alone, VASP made r²SCAN+rVV10 single points on the same structures for 1099 steps of smaller fragments without spin. Its barriers differed from our DFT code's by a mean 0.004 eV (0.6% of their mean size), and by at most 0.03."], "outcome": "The top is a saddle that was converged on DFT's forces, with a negative curvature along its mode. DFT relaxations from its two sides gave the structures before and after it. Those could stop at 0.05 eV/Å, so either may be a shelf and no true minimum. The saddle's mode hardly changes the reacting C–H distance, so it's mainly another motion, such as a turn, a slide or an approach to the slab.", "top_above_the_reactants_eV": {"rev-vdW-DF2": 0.24, "r²SCAN+rVV10": 0.19, "optB88-vdW": 0.33, "RPBE": 0.29, "range": "0.14 eV, 53% of their mean size (0.14 eV without RPBE)"}, "top_above_the_free_molecule_eV": {"rev-vdW-DF2": -1.56, "r²SCAN+rVV10": -1.64, "optB88-vdW": -1.34, "RPBE": -0.34, "range": "1.30 eV, 107% of their mean size (0.30 eV without RPBE)", "signs": "agree"}, "reaction_energy_eV": {"rev-vdW-DF2": -0.73, "r²SCAN+rVV10": -0.8, "optB88-vdW": -0.64, "RPBE": -0.64, "range": "0.16 eV, 23% of their mean size (0.16 eV without RPBE)", "signs": "agree"}, "rates": {"about": "By transition-state theory, at kT/h over the highest in free energy of the top and the two sides, with no tunnelling, diffusion or count of equivalent paths. Where two fragments meet, a constant is per site, and is to be multiplied by both coverages. The adsorbate's atoms vibrate harmonically on a rigid slab, with imaginary modes and those under 50 cm⁻¹ raised to that, which understates the entropy of what is loosely bound.", "°C": [200, 300, 400], "forward": {"rev-vdW-DF2_zero_point_change_to_the_top_eV": -0.07, "rev-vdW-DF2_prefactor_over_the_top_at_300_°C_per_s": "4.9e+12", "log10_rate_constant_per_s": {"rev-vdW-DF2": [10.8, 11.2, 11.4], "r²SCAN+rVV10": [11.4, 11.7, 11.8], "optB88-vdW": [9.9, 10.4, 10.8], "RPBE": [10.3, 10.7, 11.0], "range": [1.5, 1.3, 1.0], "range_without_RPBE": [1.5, 1.3, 1.0]}}, "backward": {"rev-vdW-DF2_zero_point_change_to_the_top_eV": 0.03, "rev-vdW-DF2_prefactor_over_the_top_at_300_°C_per_s": "8.6e+12", "log10_rate_constant_per_s": {"rev-vdW-DF2": [2.3, 4.2, 5.5], "r²SCAN+rVV10": [2.1, 4.0, 5.3], "optB88-vdW": [2.3, 4.2, 5.5], "RPBE": [2.7, 4.5, 5.8], "range": [0.6, 0.5, 0.5], "range_without_RPBE": [0.2, 0.2, 0.2]}}, "from_the_gas": {"about": "Of an ideal gas that is trapped at every collision, and then either leaves or takes this step, on 15 sites a nm².", "collisions_per_site_and_s_at_10_Pa": [13000.0, 12000.0, 11000.0], "log10_chance_per_collision": {"rev-vdW-DF2": [0.0, 0.0, 0.0], "r²SCAN+rVV10": [0.0, 0.0, 0.0], "optB88-vdW": [0.0, 0.0, 0.0], "RPBE": [-0.6, -1.2, -1.6], "range": [0.6, 1.2, 1.6], "range_without_RPBE": [0.0, 0.0, 0.0]}}}, "in_rev-vdW-DF2": {"apart": {"CH2CCH2*": "C to 1 Co; C to 3 Co; C to 2 Co", "CH2CCH*": "C to 3 Co (×2); C to 1 Co", "H*": "H to 3 Co"}, "along_the_path": {"before": {"eV_against_the_top_on_the_structures_mesh": -0.23, "parting_C1–H3_Å": 1.13, "bonded": "C to 2 Co; C to 3 Co; C to 1 Co"}, "top": {"eV_against_the_top_on_the_structures_mesh": 0.0, "parting_C1–H3_Å": 1.21, "bonded": "C to 3 Co (×2); H to 1 Co; C to 1 Co"}, "after": {"eV_against_the_top_on_the_structures_mesh": -0.35, "parting_C1–H3_Å": 2.03, "bonded": "C to 3 Co (×2); H to 3 Co; C to 1 Co"}}, "at_the_top": {"bonds_to_the_slab_Å": {"C1–Co(s)": [2.05, 2.17, 2.29], "H3–Co(s)": [1.8], "C4–Co(s)": [1.95, 1.97, 2.08], "C5–Co(s)": [2.03]}, "own_bonds_Å": {"C1–H2": 1.1, "C1–H3": 1.21, "C1–C4": 1.44, "C4–C5": 1.43, "C5–H6": 1.1, "C5–H7": 1.1}, "bader_charge_e": -0.67, "bader_charges_e": {"C1": -0.29, "H2": 0.08, "H3": -0.01, "C4": -0.41, "C5": -0.12, "H6": 0.04, "H7": 0.04}, "work_function_eV": {"clean": 5.21, "with_it": 4.53}, "d_band_centre_of_the_bonded_atoms_when_clean_eV": -1.39, "moment_of_the_cell_μB": {"clean": 106.89, "with_it": 105.03}, "largest_move_of_a_slab_atom_Å": 0.11, "wavenumbers_cm-1": "115i 110 179 228 352 389 482 605 652 823 853 912 970 995 1278 1348 1402 1802 2969 2989 3039", "structure_Å": "C1 0.00 0.00 1.63; H2 -0.46 0.13 2.62; H3 -0.06 -1.19 1.41; C4 1.26 0.65 1.41; C5 2.25 1.43 2.09; H6 1.98 2.43 2.47; H7 3.00 0.92 2.69; Co(s) -1.20 -0.87 0.06; Co(s) 1.37 -0.93 0.06; Co(s) 0.00 1.31 0.05; Co(s) 2.56 1.27 0.09"}}, "notes": ["No barrier was sought between the gas and its adsorbed state."], "doubts": ["Some of these results are doubtful; see the notes after them."], "notes_on_the_results": {"doubts": ["CH2CCH2* had the program's warning on its electronic state: unconfirmed state."]}, "run_times": ["a search for a fragment's poses with the learned potential PET-MAD (71 atoms): 318 s on 16 vCPUs (AMD EPYC).", "a search for a step's saddles with the learned potential PET-MAD (71 atoms): 992 s on 16 vCPUs (AMD EPYC).", "rev-vdW-DF2 search for a saddle and its ends in our DFT code, with the learned potential PET-MAD choosing the steps (71 atoms): 1,824 s on 16 vCPUs (Intel Xeon).", "rev-vdW-DF2 relaxation of a slab in our DFT code (64 atoms): 82 s on 16 vCPUs (Intel Xeon).", "rev-vdW-DF2 single point on a slab in our DFT code, with a search for lower electronic states, 3 runs (64 to 71 atoms): 138 to 294 s each on 16 vCPUs (AMD EPYC, Intel Xeon).", "r²SCAN+rVV10 single point on a slab in our DFT code, with a search for lower electronic states, 2 runs (64 to 71 atoms): 241 to 1,006 s each on 16 vCPUs (AMD EPYC, Intel Xeon).", "optB88-vdW single point on a slab in our DFT code, with a search for lower electronic states, 2 runs (64 to 71 atoms): 216 to 277 s each on 16 vCPUs (AMD EPYC, Intel Xeon).", "RPBE single point on a slab in our DFT code, with a search for lower electronic states, 2 runs (64 to 71 atoms): 124 to 374 s each on 16 vCPUs (AMD EPYC, Intel Xeon).", "searches for saddles and their ends with a learned potential, and not DFT (71 atoms): 15 s on one shared H100.", "rev-vdW-DF2 force constants of an adsorbate by finite differences in our DFT code, 2 runs (71 atoms): 633 to 1,863 s each on 16 vCPUs (Intel Xeon)."]}